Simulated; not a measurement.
{"film": "amorphous In–Ga–Zn oxide (In:Ga:Zn = 3:1:2)", "defect": "one added H", "method": "Plane-wave PAW DFT in VASP 6.6.1, with the potentials In_d, Ga_d_GW, Zn, O and H, at 450 eV, in a periodic amorphous cell of about 72 metal atoms, made self-consistent at the one k-point (¼, ¼, ¼). Each run begins with a rough one in PBEsol, which in a charged cell gives a BRMIX warning, as it starts from neutral atoms. Every run is a single point at a structure that r²SCAN relaxed in our DFT code, in a cell that a learned potential had quenched. A defect's structure is a minimum from a search about one site. It needn't be the lowest there, nor its charge the stable one. The cell has one defect for about 100 O, and a uniform background cancels any charge. Its O are matched to the perfect film's by the least movement, which also names any vacant site, and a distance from the defect is from the nearest of that site and its H. r²SCAN and LAK are meta-GGAs, and HSE06 is a screened hybrid. A shift is a core electron's binding energy, as XPS sees it, less its element's mean in the perfect cell. An initial-state shift has no hole, and is that of the depth of r²SCAN's 1s level, for the metals too. A shift with the hole comes from the cost in total energy of taking an electron from one atom's O 1s, In 3d, Ga 2p or Zn 2p shell and out of the cell, while the valence electrons relax, without spin, and the atoms and the other core electrons are held. That cost less the 1s level's depth is set against its mean over eight O, or two atoms of that metal, drawn at random from the perfect cell, and the difference is added to the initial-state shift. A defect's cell is aligned with the perfect one on the levels of the half of the atoms that lie furthest from the defect. The atoms described are any hydroxyl's O, the nearest metal to any H on metal and, where electrons are trapped, the nearby metal or pair of metals whose spheres gain most s electrons in r²SCAN. Beside an H, those must also match the metals that hold the electrons in our DFT code. If that leaves no O or no metal, the most changed one is added, which is that within 4 Å whose 1s level the defect moves most, up or down. In, Ga and Zn count as bonded to O within 2.65, 2.35 and 2.5 Å, and to H within 2.45, 2.2 and 2.25, and H to O within 1.3.", "film's_making": "The film is modelled by 7 cubic, periodic and stoichiometric cells of 168 atoms, with no surface and no hydrogen of their own. A learned potential cooled each from a melt, at 10 K/ps from 1,900 to 700 K, at no pressure. 1 more of this film's cells was dropped for beginning to crystallise. r²SCAN relaxed the cells to zero pressure, though a cube keeps a shear stress of about 1 GPa, and aged them: it put a vacancy (neutral, and +2) or a proton at each O, or a hydride beside each metal atom, relaxed, undid that and relaxed again, and kept any form that was over 0.04 eV lower with no O–O or metal–metal bond. A wider search can still find lower ones. A sputtered or ALD film isn't made so, and its structure may differ.", "known_errors": "An initial-state shift can have the wrong sign beside a defect: in our first 450 or so defects, r²SCAN's hole added 0.4 to 1.0 eV at a hydroxyl, and took 0.3 to 1.0 eV from a metal with trapped electrons, 0.2 ± 0.1 from a hydride's metal and 0.1 ± 0.2 from an O beside a vacancy. Beside a charged defect that was alone, with no free carriers, the shifts would be roughly 0.2 eV higher for each positive charge and lower for each negative one, which can be 100% of them, and that isn't added. The few drawn atoms leave the zero of the shifts with a hole unsure by about 0.04 eV, or 8% of a shift of 0.5 eV. In five defects' cells, a cutoff of 600 eV or four k-points moved r²SCAN's shifts by at most 0.01 eV, or 2% of their mean size. Between gases, such shifts were within about 5% of those of PySCF with all electrons, though each metal had only two or three gases. No larger cell was tried, and no second code has repeated a film.", "lab_check": "Against hydroxyls' measured O 1s shifts in eight crystalline hydroxides and oxyhydroxides, r²SCAN's were 14% (0.16 eV) off on average, mostly too small, which passes our bar of 25%. LAK's and HSE06's were 12% off. In amorphous InGaZnO₄, ZnGa₂O₄ and ZnAl₂O₄, seven separations of O 1s from a metal's line, less the same in that metal's own oxide, were 92% (0.23 eV) off in r²SCAN, which misses that bar, though the sources themselves scatter by 0.1 to 0.3 eV. The shifts of metal–metal bonds in GaSe and InSe had the right sign and were 33% too small, but are too few for a test. No shift at a vacancy or a hydride was checked.", "series": "XPS shifts: added H atoms in amorphous In–Ga–Zn oxide (In:Ga:Zn = 3:1:2)", "cell": {"name": "cell 3, site 132", "atoms_with_no_defect": "In36 Ga12 Zn24 O96", "side_Å": 13.04, "film's_density_g/cm³": 6.19}, "charge": "−1", "hydrogen_is": "H on metal", "atoms_within_4_Å_of_the_defect_or_described_below,_by_their_numbers_in_this_cell,_xyz_in_Å": "H 168: 0.00 0.00 0.00; Ga 37: 0.25 1.53 -0.06; Zn 62: -1.74 -0.59 -1.08; O 160: -0.71 0.39 -2.45; O 111: -1.44 -2.23 0.11; O 129: 0.86 1.91 1.67; O 132: -2.75 0.74 0.02; O 92: 1.80 1.98 -1.02; O 151: 2.62 -0.67 1.13; O 167: 1.29 -2.19 -1.59; In 20: 2.87 -0.38 -0.96; O 126: -0.70 3.07 -0.28; Zn 71: 0.43 -1.10 -3.01; In 31: 1.35 0.29 2.97; O 118: 0.56 -1.66 2.78; Zn 56: -1.16 -2.31 2.04; Zn 55: 0.02 -3.31 -0.63; Zn 52: -2.28 2.47 1.02; Zn 50: 1.99 -2.46 1.60; Zn 61: 1.04 1.76 -2.90; O 144: 2.10 0.09 -2.89; Zn 60: 2.86 2.21 1.09; O 107: -2.46 -1.10 2.87", "about_this_form": ["This form came from a search for H on metal, which usually isn't the lowest at this charge: in r²SCAN a hydroxyl beside a metal–metal bond is often lower.", "The film doesn't go back once this defect is undone, so its changes include a lasting rearrangement."], "atoms": [{"line": "O 1s of atom 160", "is": "the most changed O within 4 Å", "neighbours_(and_how_many_O_each_metal_has)": "Zn at 1.96 Å (4 O), Zn at 1.97 Å (4 O), In at 2.21 Å (6 O), Zn at 2.27 Å (5 O)", "from_the_defect_Å": 2.59, "in_the_perfect_film": "Ga at 1.84 Å (4 O), Zn at 1.96 Å (4 O), Zn at 2.02 Å (4 O)", "moved_from_there_Å": 0.78, "initial-state_shift_in_r²SCAN_eV": -0.46, "of_which_the_change_from_the_perfect_film_eV": -0.81, "shift_with_the_hole_eV": {"r²SCAN": -0.64, "LAK": -0.66, "HSE06": -0.69}}, {"line": "Ga 2p of atom 37", "is": "the nearest metal to an H on metal", "neighbours": "O at 1.82, 1.87 and 1.88 Å; H at 1.56 Å; nearest metal Zn at 2.91 Å", "from_the_defect_Å": 1.56, "in_the_perfect_film": "O at 1.84, 1.85, 1.87 and 1.91 Å; nearest metal Zn at 2.79 Å", "moved_from_there_Å": 0.54, "initial-state_shift_in_r²SCAN_eV": 0.01, "of_which_the_change_from_the_perfect_film_eV": -0.2, "shift_with_the_hole_eV": {"r²SCAN": -0.19, "LAK": -0.17, "HSE06": -0.24}}], "other_atoms_within_4_Å": {"columns": "the atom (and its neighbours), its distance from the defect in Å, its initial-state shift in r²SCAN, and the change in that from the perfect film, in eV", "rows": ["Zn 62 (4 O and 1 H, was 4 O) 2.13 0.09 -0.03", "O 111 (Zn4) 2.66 -0.10 -0.07", "O 129 (In2GaZn, was InGaZn2) 2.68 -0.17 -0.27", "O 132 (In2Zn2) 2.85 -0.12 -0.10", "O 92 (In2GaZn2, was In2GaZn) 2.86 0.24 -0.15", "O 151 (In3Zn, was In2Zn) 2.93 0.00 0.19", "O 167 (In2Zn2, was InZn2) 3.00 -0.47 0.22", "In 20 (6 O) 3.05 0.55 0.35", "O 126 (InGaZn, was In2Ga) 3.16 -0.13 -0.15", "Zn 71 (4 O) 3.24 -0.31 -0.23", "In 31 (6 O, was 5 O) 3.27 -0.13 -0.23", "O 118 (InZn3) 3.29 -0.06 -0.08", "Zn 56 (4 O) 3.30 -0.59 0.04", "Zn 55 (4 O) 3.37 -0.38 0.06", "Zn 52 (5 O) 3.52 -0.21 -0.23", "Zn 50 (4 O) 3.55 -0.23 -0.03", "Zn 61 (5 O, was 4 O) 3.55 0.09 -0.58", "O 144 (In2Zn2) 3.57 0.10 -0.08", "Zn 60 (5 O, was 4 O) 3.78 0.27 -0.47", "O 107 (In2Zn2) 3.94 -0.25 -0.11"]}, "initial-state_shifts_in_r²SCAN_of_the_cell's_96_O": {"mean_change_from_the_perfect_film_of_the_11_within_4_Å_eV": -0.13, "greatest_eV": {"here": 0.93, "at_the_same_sites_in_the_perfect_film": 0.96}, "number_over_+0.8_eV": {"here": 1, "at_the_same_sites_in_the_perfect_film": 2}}, "rough_addition_to_the_shifts_beside_the_defect_if_it_were_alone,_with_no_background_or_free_carriers,_as_a_point_charge_in_the_film's_calculated_static_permittivity_eV": -0.18, "mean_seconds_for_one_hole_on_16_vCPUs,_with_the_last_two_starting_from_r²SCAN's_orbitals": {"the start in PBEsol": 234, "r²SCAN": 394, "LAK": 426, "HSE06": 2176}, "run_times": ["r²SCAN ground state, with core levels and field gradients, in VASP, 2 runs (168 to 169 atoms): 510 to 530 s each on 16 vCPUs (AMD EPYC, Intel Xeon).", "single points with a core hole in r²SCAN, then LAK, then HSE06, in VASP, 2 runs (169 atoms): 2,910 to 3,556 s each on 16 vCPUs (AMD EPYC, Intel Xeon).", "LAK ground state, with core levels and field gradients, in VASP (169 atoms): 770 s on 16 vCPUs (AMD EPYC).", "HSE06 ground state, with core levels and field gradients, in VASP (169 atoms): 3,153 s on 16 vCPUs (Intel Xeon)."]}